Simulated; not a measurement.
{"formula": "Sr3(SH)4S", "space_group": "P-3m1", "property": "Bader charges", "method": {"name": "r²SCAN+rVV10, with Bader's analysis of the density", "program": "our DFT code", "known_error": "In our tests on over 100 crystals, our DFT code's and VASP's mean charges of an element differed by 0.01 e in the median, and by about 0.3 e at most, in perchlorates, where our DFT code's match a calculation with all the electrons."}, "notes": ["Sites are numbered by element in the order of the structure's list, and are given only where an element's atoms differ by 0.05 e or more.", "A Bader charge is not an oxidation state: in a salt it's usually smaller, and in an alloy it also counts how the atoms share the space.", "Our own script averages the atoms' charges, and gives any maximum of the density on a bond between two like atoms of a non-metal or metalloid to those atoms.", "The remaining notes are on the crystal's structure and ground state.", "The gap in r²SCAN+rVV10 is typically 20 to 30% too narrow, by our tests."], "values": {"mean_charges_e": {"Sr": 1.56, "H": -0.01, "S": -0.93}, "charges_of_unlike_sites_e": {"S1": -1.53, "S2": -0.76, "S3": -0.79}, "mean_basin_volumes_Å3": {"Sr": 19.4, "H": 7.3, "S": 36.3}}, "structure": {"cell": {"a": 4.486, "c": 15.626}, "sites": [["Sr", "1a", 0, 0, 0], ["Sr", "2d", "1/3", "2/3", 0.3918], ["H", "2d", "1/3", "2/3", 0.1777], ["H", "2d", "1/3", "2/3", 0.7865], ["S", "1b", 0, 0, 0.5], ["S", "2d", "1/3", "2/3", 0.0919], ["S", "2d", "1/3", "2/3", 0.7006]], "relaxed_in": "r²SCAN+rVV10", "starting_structure": "a calculated one, made by putting other elements into a structure from the Materials Project or the Crystallography Open Database and relaxing it with the learned potential PET-OMat"}, "ground_state": {"method": "r²SCAN+rVV10", "program": "our DFT code", "energy_above_hull_meV_per_atom": 57, "magnetic_order": "none"}, "run_times": {"this_property": ["Our DFT code, r²SCAN+rVV10 single point with Bader charges (12 atoms, 225 k-points): 43 s on 4 vCPUs (Intel Xeon)."]}}